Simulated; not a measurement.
{"subject": "A step of wet etching: the Ta–O bond of TaO(OH)₂–OTaO(OH)₂, attacked in water by HF₂⁻ with NH₄⁺, with 3 further water molecules", "context": "The cluster is a free molecule that stands for one site of Ta₂O₅, with no lattice to hold it. A metal starts with at most four neighbours here, fewer than it has in many solids, and so may react far more easily than its film. Its levels include its uptake of water, which is taken to be fast, so they aren't like for like with a nonmetal's. It can take up only the case's own few waters, which it shares with any second metal, so it may still have too few. The etchant is met in buffered HF. Clusters and etchants are crossed systematically, so this needn't be a workable etch, and one step's rate isn't a film's etch rate.", "cluster_smiles": "[O]=[Ta]([OH])([OH])[O:2][Ta:1](=[O])([OH])[OH]", "etchant_smiles": "[F-:3].F.[NH4+]", "numbered_atoms": "1 is the centre, 2 leaves it, and 3 or an atom like it attacks. Protons on N, O, S and halogens are free to move, so the names are of the starting forms.", "total_charge": 0, "method": {"search": "A learned potential (OrbMol-v2), with a correction for the solvent that we fitted to DFT, searched at random for the complexes, intermediates and saddles, with protons passing directly or by way of the other molecules. It kept only paths on which the named etchant breaks the named bond, though a water may bind the centre too, and which leave the cluster's other bonds whole. So an attack by another of the molecules, on another bond or on a capping group may be faster. It also left out structures with a further bridge to a metal, which can be much lower. Most of that search ran on a quicker network that we taught to copy the potential, which then refined the lowest. A second search tried more of the waters on each metal, and other ways of sharing them and their protons, at the minima and saddles of the likelier paths, and a third did so again at those that then seemed to decide the barrier. DFT converged those that seemed clearly lower, and ωB97M-V chose among them. B3LYP-D4 binds each of a metal's ligands about 10 kJ/mol more weakly than ωB97M-V. That, and its liking for H₃O⁺, were then allowed for in choosing those forms, the paths and the side wells. All structures are closed shells, so no path by way of radicals, or of the solid's own electrons and holes, was searched.", "structures_and_vibrations": "B3LYP-D4 in PySCF, in a C-PCM continuum of water with SMD's radii (but at least 2 Å for metals), then converged the lowest candidates, followed each saddle downhill to both its ends by relaxations in short steps, and gave the vibrations, by differences of its forces. Its basis is def2-SVP on H to F, and def2-TZVP on heavier atoms without the main groups' f functions, with diffuse functions on N, chalcogens and halogens. Every structure, vibration and energy here is from DFT or beyond. ", "energies": "Final energies are single points by PySCF, in the def2-TZVPD basis with density fitting, in SMD's continuum of water at 25 °C, with SMD18's radii for Br and I and at least 2 Å for each metal. Elements past Kr have def2's scalar-relativistic core potentials, and there is no other relativity, no spin–orbit coupling and no counterpoise correction. The second continuum is C-PCM, with 1.2 times the van der Waals radii (1.32 Å for H, and at least 2.4 Å for metals) and no surface tensions. The values in a vacuum are on the same structures. There most ions with two or more negative charges don't bind their last electrons, which only the basis holds in. CCSD(T) is a composite estimate of its basis limit in a vacuum, with ωB97M-V's solvation energy added: Hartree–Fock in quadruple zeta, MP2's correlation extrapolated from triple and quadruple zeta (both by PySCF), and Psi4's DLPNO-CCSD(T) less its local MP2 in triple zeta, with its normal cut-offs, but for a tight one on pairs and looser ones on triples. The bases are jun-cc-pV(n+d)Z for H, B to F and Al to Cl, cc-pwCVnZ for the d block, and aug-cc-pwCVnZ less its highest diffuse shell for the heavier p block, with core potentials from Cu on. The d block's outer cores and the heavier p block's d shells are correlated, and other cores are frozen. On 14 small reactions of ours, the local approximation was 0.014 eV (0.6% of their mean size) from canonical CCSD(T) on average, and at most 0.04 eV (3%), and bound every complex a little too weakly.", "charges_and_bond_orders": "Charges, Wiberg's bond orders (both in intrinsic atomic orbitals) and frontier levels are ωB97M-V's in SMD. Atoms are numbered by their lines in that point's own structure, and angles are in degrees.", "free_energies": "A free energy adds to each method's energy the zero-point and thermal terms of a rigid rotor and harmonic oscillator, with Grimme's free-rotor entropy for soft modes, at 1 mol/L. Each state is the lowest arrangement that was found for it, with no symmetry number or entropy of conformers, so values are for one bond. Changes of conformer and of hydrogen bonds, the moves of protons away from an intermediate's centre or within the reactants' and products' complexes, and a metal's uptake of water are all taken to be fast.", "barriers_and_rates": "The barrier is the largest rise in free energy along the path, from the separate reactants, their complex, or any intermediate that is reached before that rise's top. B3LYP-D4, with estimated thermal terms, judges which minima off the path are so reached. But where such a minimum seemed deep enough to raise the barrier, and its way in lay within about 30 kJ/mol of that top, ωB97M-V at 25 °C settles it for all methods. Every method's barrier is along the path that is lowest by ωB97M-V, which needn't be its own lowest. Rates are Eyring's, with no tunnelling or recrossing. The continuum is that of pure water at 25 °C at every temperature, which is a rough stand-in for a hot or concentrated bath, and its own entropy is counted in the energy. Bringing molecules together costs a gas's entropy here, so a barrier from the separate reactants probably grows too fast with temperature, by roughly 15 kJ/mol in 100 K, and these rates give no reliable activation energy."}, "known_errors": "These calculations missed their check against measurements, in every method. On 31 measured rates of molecules in water, ωB97M-V's barriers are 13 kJ/mol (17%) off on average, which is over a hundredfold in rate. It orders 49 of 53 clearly different pairs of molecules' rates rightly, but its differences are about as far off as the measured ones are large. Against 19 etch rates of Si, Ge and their compounds, each taken as one site's barrier, it's 27 kJ/mol (30%) off, and orders only 16 of 21 clear pairs rightly, so it doesn't predict selectivities. Its 22 activation energies are 30 kJ/mol (51%) too low on average. No molecule tested an oxidation, fluoride's attack on Si, or any bond of Si or Ge but Si–O, and nothing tested HfO₂, ZrO₂, a low-k film or any III–V compound but AlN. For metals, ωB97M-V's barriers are 15 kJ/mol (29%) too low on average for eight exchanges on dissolved Al and Ga. Against nine etch rates of metals' oxides they are 44 (54%) too low, and order only 8 of 14 clear pairs rightly. In our own tests, three new searches in place of the one, with an earlier and less thorough way of following them up, moved 102 barriers by 4 kJ/mol (6%) on average, 13 of them by over 10, and by at most 26. Converging and vibrating the structures again in a triple-zeta basis on every atom moved 21 smaller cases' barriers by 1.2 kJ/mol (1.4%) on average, and by at most 4. The forces leave out the grid's response. Adding it, on a finer grid, moved 34 structures' free energies by 0.3 kJ/mol on average (0.4% of a typical barrier), and by at most 3.", "separate_reactants": {"about": "The zero of every level is the cluster alone at 1 mol/L, and the etchant together with its waters at 1 mol/L, each in the continuum. That leaves out the coming together of HF₂⁻ and NH₄⁺ from a dilute bath, whose free energy is +11 kJ/mol by ωB97M-V at 1 mol/L, from three waters round each. Its metal has taken up no more water there, so the other levels include any that it then binds.", "cluster": {"centre": "Ta6", "centre's_charge": 2.02, "centre's_neighbours": [{"atoms": "Ta6–O5", "group": "O(Ta), which leaves", "length_ang": 1.925, "bond_order": 0.86, "charge": -0.82, "hydrogen_bonds_accepted": 0}, {"atoms": "Ta6–O7", "group": "O", "length_ang": 1.758, "bond_order": 1.72, "charge": -0.82, "hydrogen_bonds_accepted": 0, "angle_from_the_leaving_atom": 108}, {"atoms": "Ta6–O8", "group": "OH", "length_ang": 1.923, "bond_order": 0.92, "charge": -0.82, "hydrogen_bonds_accepted": 0, "angle_from_the_leaving_atom": 110}, {"atoms": "Ta6–O9", "group": "OH", "length_ang": 1.923, "bond_order": 0.91, "charge": -0.82, "hydrogen_bonds_accepted": 0, "angle_from_the_leaving_atom": 110}], "highest_filled_eV": -11.182, "lowest_empty_eV": 0.544}, "etchant_with_its_waters": {"molecules": "HF₂⁻ + NH₄⁺ + 3 H₂O", "highest_filled_eV": -11.541}}, "mechanism": "binding first: the metal takes a new group, beside its waters or in place of one, and the bond breaks afterwards", "lowest_path_found": [{"point": "the reactants' complex", "molecules": "Ta₂H₁₁O₁₀⁺ + 2 F⁻ + NH₄⁺", "free_energy_at_25_C_kJ_per_mol": {"ωB97M-V": -68.7, "PBE0-D3(BJ)": -55.8, "r²SCAN-D4": -77.7, "LC-ωPBE-D3(BJ)": -75.1, "ωB97M-V in C-PCM": -108.9}, "energy_without_thermal_terms_by_ωB97M-V_kJ_per_mol": -144.8, "centre": "Ta6", "centre's_charge": 1.99, "centre's_neighbours": [{"atoms": "Ta6–O5", "group": "O(Ta), which leaves", "length_ang": 1.912, "bond_order": 0.9, "charge": -0.8, "hydrogen_bonds_accepted": 0}, {"atoms": "Ta6–O7", "group": "OH", "length_ang": 1.94, "bond_order": 0.9, "charge": -0.81, "hydrogen_bonds_accepted": 0, "angle_from_the_leaving_atom": 156}, {"atoms": "Ta6–O8", "group": "OH", "length_ang": 1.897, "bond_order": 1.05, "charge": -0.79, "hydrogen_bonds_accepted": 0, "angle_from_the_leaving_atom": 94}, {"atoms": "Ta6–O9", "group": "OH", "length_ang": 1.961, "bond_order": 0.83, "charge": -0.8, "hydrogen_bonds_accepted": 1, "angle_from_the_leaving_atom": 100}, {"atoms": "Ta6–O13", "group": "OH₂", "length_ang": 2.206, "bond_order": 0.36, "charge": -0.74, "hydrogen_bonds_accepted": 0, "angle_from_the_leaving_atom": 81}, {"atoms": "Ta6–O15", "group": "OH₂", "length_ang": 2.207, "bond_order": 0.37, "charge": -0.71, "hydrogen_bonds_accepted": 0, "angle_from_the_leaving_atom": 79}]}, {"point": "saddle 1", "what": "Between the two ends of its descents, Ta6–F10 forms and H26 moves from F10 to F11.", "unstable_mode_per_cm": "66i", "that_mode_mostly_changes": ["Ta6–F10"], "free_energy_at_25_C_kJ_per_mol": {"ωB97M-V": -69.1, "PBE0-D3(BJ)": -52.7, "r²SCAN-D4": -72.8, "LC-ωPBE-D3(BJ)": -72.2, "ωB97M-V in C-PCM": -109.2}, "energy_without_thermal_terms_by_ωB97M-V_kJ_per_mol": -141.2, "note": "By ωB97M-V, with the thermal terms, it lies under a neighbouring minimum, and so is no barrier from that side.", "centre": "Ta6", "centre's_charge": 1.94, "centre's_neighbours": [{"atoms": "Ta6–O5", "group": "O(Ta), which leaves", "length_ang": 1.956, "bond_order": 0.77, "charge": -0.81, "hydrogen_bonds_accepted": 0}, {"atoms": "Ta6–O7", "group": "O", "length_ang": 1.765, "bond_order": 1.7, "charge": -0.82, "hydrogen_bonds_accepted": 0, "angle_from_the_leaving_atom": 107}, {"atoms": "Ta6–O8", "group": "OH₂", "length_ang": 2.191, "bond_order": 0.39, "charge": -0.73, "hydrogen_bonds_accepted": 0, "angle_from_the_leaving_atom": 81}, {"atoms": "Ta6–O9", "group": "OH", "length_ang": 1.964, "bond_order": 0.83, "charge": -0.85, "hydrogen_bonds_accepted": 0, "angle_from_the_leaving_atom": 148}, {"atoms": "Ta6–F10", "group": "F", "length_ang": 3.441, "bond_order": 0, "charge": -0.61, "hydrogen_bonds_accepted": 2, "angle_from_the_leaving_atom": 75}, {"atoms": "Ta6–O13", "group": "OH", "length_ang": 1.983, "bond_order": 0.74, "charge": -0.84, "hydrogen_bonds_accepted": 1, "angle_from_the_leaving_atom": 88}], "other_changing_bonds": [{"atoms": "F10–H26", "length_ang": 1.168, "bond_order": 0.38}, {"atoms": "F11–H26", "length_ang": 1.118, "bond_order": 0.43}]}, {"point": "intermediate 1", "what": "an intermediate with the bond whole, and a new group other than water on the metal", "molecules": "Ta₂H₁₁O₁₀F + F⁻ + NH₄⁺", "free_energy_at_25_C_kJ_per_mol": {"ωB97M-V": -133.7, "PBE0-D3(BJ)": -105.2, "r²SCAN-D4": -131.6, "LC-ωPBE-D3(BJ)": -136.3, "ωB97M-V in C-PCM": -187.8}, "energy_without_thermal_terms_by_ωB97M-V_kJ_per_mol": -208.1, "centre": "Ta6", "centre's_charge": 2.01, "centre's_neighbours": [{"atoms": "Ta6–O5", "group": "O(Ta), which leaves", "length_ang": 2.01, "bond_order": 0.65, "charge": -0.79, "hydrogen_bonds_accepted": 0}, {"atoms": "Ta6–O7", "group": "OH", "length_ang": 1.917, "bond_order": 0.96, "charge": -0.83, "hydrogen_bonds_accepted": 0, "angle_from_the_leaving_atom": 91}, {"atoms": "Ta6–O8", "group": "OH", "length_ang": 2.01, "bond_order": 0.72, "charge": -0.85, "hydrogen_bonds_accepted": 1, "angle_from_the_leaving_atom": 92}, {"atoms": "Ta6–O9", "group": "OH", "length_ang": 1.951, "bond_order": 0.86, "charge": -0.83, "hydrogen_bonds_accepted": 0, "angle_from_the_leaving_atom": 168}, {"atoms": "Ta6–F10", "group": "F", "length_ang": 2.003, "bond_order": 0.56, "charge": -0.62, "hydrogen_bonds_accepted": 0, "angle_from_the_leaving_atom": 85}, {"atoms": "Ta6–O13", "group": "OH", "length_ang": 2.045, "bond_order": 0.63, "charge": -0.84, "hydrogen_bonds_accepted": 1, "angle_from_the_leaving_atom": 81}]}, {"point": "saddle 2", "what": "Between the two ends of its descents, Ta6–F10 forms.", "unstable_mode_per_cm": "87, which isn't imaginary", "that_mode_mostly_changes": ["Ta6–F10"], "free_energy_at_25_C_kJ_per_mol": {"ωB97M-V": -102.8, "PBE0-D3(BJ)": -84.2, "r²SCAN-D4": -103.1, "LC-ωPBE-D3(BJ)": -106.3, "ωB97M-V in C-PCM": -152.3}, "energy_without_thermal_terms_by_ωB97M-V_kJ_per_mol": -173.1, "centre": "Ta6", "centre's_charge": 1.99, "centre's_neighbours": [{"atoms": "Ta6–O5", "group": "O(Ta), which leaves", "length_ang": 1.932, "bond_order": 0.84, "charge": -0.81, "hydrogen_bonds_accepted": 0}, {"atoms": "Ta6–O7", "group": "O", "length_ang": 1.785, "bond_order": 1.55, "charge": -0.84, "hydrogen_bonds_accepted": 1, "angle_from_the_leaving_atom": 102}, {"atoms": "Ta6–O8", "group": "OH", "length_ang": 1.999, "bond_order": 0.7, "charge": -0.85, "hydrogen_bonds_accepted": 1, "angle_from_the_leaving_atom": 89}, {"atoms": "Ta6–O9", "group": "OH", "length_ang": 2.015, "bond_order": 0.67, "charge": -0.85, "hydrogen_bonds_accepted": 1, "angle_from_the_leaving_atom": 86}, {"atoms": "Ta6–F10", "group": "FH", "length_ang": 3.572, "bond_order": 0, "charge": -0.62, "hydrogen_bonds_accepted": 0, "angle_from_the_leaving_atom": 68}, {"atoms": "Ta6–F11", "group": "F", "length_ang": 1.979, "bond_order": 0.6, "charge": -0.6, "hydrogen_bonds_accepted": 0, "angle_from_the_leaving_atom": 154}]}, {"point": "intermediate 2", "what": "an intermediate with the bond whole, and a new group other than water on the metal", "molecules": "Ta₂H₉O₉F₂⁻ + NH₄⁺ + H₂O", "free_energy_at_25_C_kJ_per_mol": {"ωB97M-V": -159.9, "PBE0-D3(BJ)": -129.3, "r²SCAN-D4": -155.1, "LC-ωPBE-D3(BJ)": -158.5, "ωB97M-V in C-PCM": -208.8}, "energy_without_thermal_terms_by_ωB97M-V_kJ_per_mol": -245.6, "centre": "Ta6", "centre's_charge": 2.04, "centre's_neighbours": [{"atoms": "Ta6–O5", "group": "O(Ta), which leaves", "length_ang": 1.897, "bond_order": 0.97, "charge": -0.81, "hydrogen_bonds_accepted": 0}, {"atoms": "Ta6–O7", "group": "OH", "length_ang": 1.932, "bond_order": 0.92, "charge": -0.84, "hydrogen_bonds_accepted": 0, "angle_from_the_leaving_atom": 92}, {"atoms": "Ta6–O8", "group": "OH", "length_ang": 1.994, "bond_order": 0.74, "charge": -0.84, "hydrogen_bonds_accepted": 1, "angle_from_the_leaving_atom": 93}, {"atoms": "Ta6–O9", "group": "OH", "length_ang": 2.028, "bond_order": 0.66, "charge": -0.84, "hydrogen_bonds_accepted": 1, "angle_from_the_leaving_atom": 92}, {"atoms": "Ta6–F10", "group": "F", "length_ang": 2.055, "bond_order": 0.47, "charge": -0.62, "hydrogen_bonds_accepted": 1, "angle_from_the_leaving_atom": 88}, {"atoms": "Ta6–F11", "group": "F", "length_ang": 1.984, "bond_order": 0.6, "charge": -0.6, "hydrogen_bonds_accepted": 0, "angle_from_the_leaving_atom": 175}]}, {"point": "saddle 3", "what": "Between the two ends of its descents, H20 moves from O13 to O5 and H25 moves from O1 to O13.", "unstable_mode_per_cm": "750i", "that_mode_mostly_changes": ["O5–H20", "O13–H20"], "free_energy_at_25_C_kJ_per_mol": {"ωB97M-V": -108.0, "PBE0-D3(BJ)": -80.8, "r²SCAN-D4": -114.7, "LC-ωPBE-D3(BJ)": -112.7, "ωB97M-V in C-PCM": -157.1}, "energy_without_thermal_terms_by_ωB97M-V_kJ_per_mol": -180.1, "centre": "Ta6", "centre's_charge": 2.05, "centre's_neighbours": [{"atoms": "Ta6–O5", "group": "O(Ta), which leaves", "length_ang": 1.997, "bond_order": 0.69, "charge": -0.84, "hydrogen_bonds_accepted": 1}, {"atoms": "Ta6–O7", "group": "OH", "length_ang": 1.957, "bond_order": 0.85, "charge": -0.83, "hydrogen_bonds_accepted": 0, "angle_from_the_leaving_atom": 93}, {"atoms": "Ta6–O8", "group": "OH", "length_ang": 2.005, "bond_order": 0.71, "charge": -0.84, "hydrogen_bonds_accepted": 1, "angle_from_the_leaving_atom": 92}, {"atoms": "Ta6–O9", "group": "OH", "length_ang": 1.921, "bond_order": 0.96, "charge": -0.82, "hydrogen_bonds_accepted": 0, "angle_from_the_leaving_atom": 88}, {"atoms": "Ta6–F10", "group": "F", "length_ang": 2.036, "bond_order": 0.5, "charge": -0.61, "hydrogen_bonds_accepted": 1, "angle_from_the_leaving_atom": 87}, {"atoms": "Ta6–F11", "group": "F", "length_ang": 1.971, "bond_order": 0.63, "charge": -0.58, "hydrogen_bonds_accepted": 0, "angle_from_the_leaving_atom": 178}], "other_changing_bonds": [{"atoms": "O1–H25", "length_ang": 1.494, "bond_order": 0.21}, {"atoms": "O5–H20", "length_ang": 1.275, "bond_order": 0.34}, {"atoms": "O13–H20", "length_ang": 1.155, "bond_order": 0.47}, {"atoms": "O13–H25", "length_ang": 1.045, "bond_order": 0.62}]}, {"point": "intermediate 3", "what": "an intermediate with the bond whole, and a new group other than water on the metal", "molecules": "Ta₂H₉O₉F₂⁻ + NH₄⁺ + H₂O", "free_energy_at_25_C_kJ_per_mol": {"ωB97M-V": -146.2, "PBE0-D3(BJ)": -108.8, "r²SCAN-D4": -139.4, "LC-ωPBE-D3(BJ)": -146.1, "ωB97M-V in C-PCM": -190.8}, "energy_without_thermal_terms_by_ωB97M-V_kJ_per_mol": -226.6, "centre": "Ta6", "centre's_charge": 2.06, "centre's_neighbours": [{"atoms": "Ta6–O5", "group": "OH(Ta), which leaves", "length_ang": 2.1, "bond_order": 0.49, "charge": -0.81, "hydrogen_bonds_accepted": 0}, {"atoms": "Ta6–O7", "group": "OH", "length_ang": 1.965, "bond_order": 0.82, "charge": -0.81, "hydrogen_bonds_accepted": 1, "angle_from_the_leaving_atom": 93}, {"atoms": "Ta6–O8", "group": "OH", "length_ang": 1.909, "bond_order": 0.99, "charge": -0.8, "hydrogen_bonds_accepted": 0, "angle_from_the_leaving_atom": 85}, {"atoms": "Ta6–F10", "group": "F", "length_ang": 2.0, "bond_order": 0.56, "charge": -0.58, "hydrogen_bonds_accepted": 1, "angle_from_the_leaving_atom": 82}, {"atoms": "Ta6–F11", "group": "F", "length_ang": 1.997, "bond_order": 0.56, "charge": -0.59, "hydrogen_bonds_accepted": 1, "angle_from_the_leaving_atom": 81}, {"atoms": "Ta6–O15", "group": "OH", "length_ang": 1.925, "bond_order": 0.94, "charge": -0.79, "hydrogen_bonds_accepted": 0, "angle_from_the_leaving_atom": 169}]}, {"point": "held point 1", "what": "No lower saddle was found for this part, in which Ta6–O5 breaks. In its place this is the structure relaxed with O5–Ta6 held apart, from which DFT falls to the bonded side when it's let go.", "force_left_on_that_bond_eV_per_ang": 0.05, "free_energy_at_25_C_kJ_per_mol": {"ωB97M-V": -96.7, "PBE0-D3(BJ)": -74.6, "r²SCAN-D4": -90.3, "LC-ωPBE-D3(BJ)": -95.9, "ωB97M-V in C-PCM": -133.0}, "energy_without_thermal_terms_by_ωB97M-V_kJ_per_mol": -175.4, "centre": "Ta6", "centre's_charge": 2.04, "centre's_neighbours": [{"atoms": "Ta6–O5", "group": "OH(Ta), which leaves", "length_ang": 3.738, "bond_order": 0, "charge": -0.85, "hydrogen_bonds_accepted": 1}, {"atoms": "Ta6–O7", "group": "O", "length_ang": 1.755, "bond_order": 1.73, "charge": -0.8, "hydrogen_bonds_accepted": 0, "angle_from_the_leaving_atom": 170}, {"atoms": "Ta6–O8", "group": "OH", "length_ang": 2.004, "bond_order": 0.68, "charge": -0.84, "hydrogen_bonds_accepted": 1, "angle_from_the_leaving_atom": 65}, {"atoms": "Ta6–O9", "group": "OH", "length_ang": 1.975, "bond_order": 0.76, "charge": -0.83, "hydrogen_bonds_accepted": 1, "angle_from_the_leaving_atom": 75}, {"atoms": "Ta6–F10", "group": "F", "length_ang": 1.969, "bond_order": 0.62, "charge": -0.59, "hydrogen_bonds_accepted": 0, "angle_from_the_leaving_atom": 74}, {"atoms": "Ta6–F11", "group": "F", "length_ang": 1.985, "bond_order": 0.58, "charge": -0.58, "hydrogen_bonds_accepted": 1, "angle_from_the_leaving_atom": 85}], "other_imaginary_modes_counted_as_real_per_cm": ["16i"]}, {"point": "the products' complex", "molecules": "TaH₇O₆ + TaH₄O₄F₂⁻ + NH₄⁺", "free_energy_at_25_C_kJ_per_mol": {"ωB97M-V": -132.1, "PBE0-D3(BJ)": -100.8, "r²SCAN-D4": -130.8, "LC-ωPBE-D3(BJ)": -135.4, "ωB97M-V in C-PCM": -188.6}, "energy_without_thermal_terms_by_ωB97M-V_kJ_per_mol": -206.7, "centre": "Ta6", "centre's_charge": 2.06, "centre's_neighbours": [{"atoms": "Ta6–O5", "group": "OH(Ta), which leaves", "length_ang": 6.065, "bond_order": 0, "charge": -0.85, "hydrogen_bonds_accepted": 0}, {"atoms": "Ta6–O3", "group": "OH", "length_ang": 2.031, "bond_order": 0.65, "charge": -0.83, "hydrogen_bonds_accepted": 1}, {"atoms": "Ta6–O7", "group": "OH", "length_ang": 1.895, "bond_order": 1.02, "charge": -0.79, "hydrogen_bonds_accepted": 0}, {"atoms": "Ta6–O8", "group": "OH", "length_ang": 1.965, "bond_order": 0.83, "charge": -0.85, "hydrogen_bonds_accepted": 0}, {"atoms": "Ta6–O9", "group": "OH", "length_ang": 2.02, "bond_order": 0.67, "charge": -0.82, "hydrogen_bonds_accepted": 2}, {"atoms": "Ta6–F10", "group": "F", "length_ang": 1.972, "bond_order": 0.62, "charge": -0.58, "hydrogen_bonds_accepted": 0}, {"atoms": "Ta6–F11", "group": "F", "length_ang": 1.986, "bond_order": 0.58, "charge": -0.6, "hydrogen_bonds_accepted": 0}]}], "barrier": {"at_25_C_kJ_per_mol": {"ωB97M-V": 63.2, "PBE0-D3(BJ)": 54.6, "r²SCAN-D4": 64.7, "LC-ωPBE-D3(BJ)": 62.6, "ωB97M-V in C-PCM": 75.8}, "range_over_the_methods_kJ_per_mol": 21.2, "that_range_as_percent_of_ωB97M-V's_barrier": 34, "by_ωB97M-V_it_runs": "from intermediate 2 to held point 1", "its_parts_by_ωB97M-V_kJ_per_mol": {"energy_in_a_vacuum": 54.1, "the_continuum": 16.1, "zero_point_energy": -3.6, "thermal_enthalpy": 0.5, "minus_T_times_entropy": -3.8}, "the_same_rise_by_the_structures'_B3LYP-D4_kJ_per_mol": 51.8}, "rates": [{"celsius": 25, "barrier_by_ωB97M-V_kJ_per_mol": 63.2, "log10_of_the_rate_per_second_with_1_mol_per_L_of_etchant_with_its_parts_together": {"ωB97M-V": 1.7, "PBE0-D3(BJ)": 3.2, "r²SCAN-D4": 1.5, "LC-ωPBE-D3(BJ)": 1.8, "ωB97M-V in C-PCM": -0.5}}, {"celsius": 80, "barrier_by_ωB97M-V_kJ_per_mol": 62.9, "log10_of_the_rate_per_second_with_1_mol_per_L_of_etchant_with_its_parts_together": {"ωB97M-V": 3.6, "PBE0-D3(BJ)": 4.8, "r²SCAN-D4": 3.3, "LC-ωPBE-D3(BJ)": 3.7, "ωB97M-V in C-PCM": 1.7}}], "another_path": {"mechanism": "binding first: the metal takes a new group, beside its waters or in place of one, and the bond breaks afterwards", "points": ["the reactants' complex", "saddle 1", "intermediate 1", "saddle 2", "intermediate 2", {"point": "saddle 4", "what": "Between the two ends of its descents, Ta6–O5 breaks.", "unstable_mode_per_cm": "48i", "that_mode_mostly_changes": ["O5–Ta6"], "free_energy_at_25_C_kJ_per_mol": {"ωB97M-V": -88.7, "PBE0-D3(BJ)": -62.1, "r²SCAN-D4": -81.4, "LC-ωPBE-D3(BJ)": -85.2, "ωB97M-V in C-PCM": -122.4}, "energy_without_thermal_terms_by_ωB97M-V_kJ_per_mol": -167.7, "centre": "Ta6", "centre's_charge": 2.02, "centre's_neighbours": [{"atoms": "Ta6–O5", "group": "O(Ta), which leaves", "length_ang": 3.311, "bond_order": 0.04, "charge": -0.8, "hydrogen_bonds_accepted": 1}, {"atoms": "Ta6–O7", "group": "O", "length_ang": 1.755, "bond_order": 1.74, "charge": -0.8, "hydrogen_bonds_accepted": 0, "angle_from_the_leaving_atom": 173}, {"atoms": "Ta6–O8", "group": "OH", "length_ang": 1.998, "bond_order": 0.7, "charge": -0.84, "hydrogen_bonds_accepted": 1, "angle_from_the_leaving_atom": 79}, {"atoms": "Ta6–O9", "group": "OH", "length_ang": 1.985, "bond_order": 0.74, "charge": -0.86, "hydrogen_bonds_accepted": 1, "angle_from_the_leaving_atom": 83}, {"atoms": "Ta6–F10", "group": "F", "length_ang": 1.967, "bond_order": 0.62, "charge": -0.59, "hydrogen_bonds_accepted": 0, "angle_from_the_leaving_atom": 71}, {"atoms": "Ta6–F11", "group": "F", "length_ang": 1.995, "bond_order": 0.56, "charge": -0.58, "hydrogen_bonds_accepted": 1, "angle_from_the_leaving_atom": 72}]}, "the products' complex"], "barrier_at_25_C_kJ_per_mol": {"ωB97M-V": 71.2, "PBE0-D3(BJ)": 67.1, "r²SCAN-D4": 73.7, "LC-ωPBE-D3(BJ)": 73.3, "ωB97M-V in C-PCM": 86.4}}, "net_reaction": {"about": "That bond's reaction with the neutral reagent, between separate molecules in the continuum with no explicit water, each at 1 mol/L but for water, which is pure. Against eight measured equilibria, ωB97M-V's net reactions are 28 kJ/mol (109%) too favourable for the four in which HF replaces a borate's OH, and 6 (47%) off on average for the rest. Against the NBS tables (Wagman et al., J. Phys. Chem. Ref. Data 11, Suppl. 2, 1982), ωB97M-V in SMD hydrates a lone HF 14 kJ/mol (43%) too weakly, and a water 4 kJ/mol (16%) too strongly, which by itself makes the side with HF too high.", "smiles": "F + [O]=[Ta]([OH])([OH])[O][Ta](=[O])([OH])[OH] >> [O]=[Ta]([OH])([OH])[F] + [O]=[Ta]([OH])([OH])[OH]", "free_energy_at_25_C_kJ_per_mol": {"ωB97M-V": -27.2, "PBE0-D3(BJ)": -24.6, "r²SCAN-D4": -29.8, "LC-ωPBE-D3(BJ)": -27.6, "CCSD(T)": -17.4, "ωB97M-V in C-PCM": -20.1}, "energy_without_thermal_terms_by_ωB97M-V_kJ_per_mol": -15.5}, "starts_in_the_search": 9985, "doubts": ["Some of these results are doubtful; see the notes after them."], "series": ["MO(OH)₂–OMO(OH)₂, in which what changes is the element M", "TaO(OH)₂–OTaO(OH)₂ with each etchant"], "structures_ang": {"the separate cluster": ["O -0.142 1.440 -2.378", "Ta -0.532 1.682 -0.681", "O -2.404 2.093 -0.513", "O 0.510 3.146 0.005", "O -0.118 0.062 0.274", "Ta 0.558 -1.716 0.570", "O 1.246 -2.305 -0.937", "O -0.866 -2.887 1.118", "O 1.922 -1.690 1.924", "H -3.028 2.115 -1.255", "H 1.171 3.635 -0.509", "H -1.169 -3.655 0.610", "H 2.852 -1.922 1.772"], "the reactants' complex": ["O -1.080 2.573 -0.702", "Ta -0.740 1.803 1.119", "O -1.502 3.432 1.847", "O -1.973 0.662 2.036", "O -0.107 0.313 0.032", "Ta 0.275 -0.899 -1.397", "O 0.726 -1.425 -3.209", "O -1.321 -1.897 -1.165", "O 1.346 -2.222 -0.422", "F -2.374 -1.715 1.148", "F 2.935 1.221 0.654", "N -0.022 -2.484 2.102", "O 2.124 0.302 -1.447", "O 0.948 1.988 1.969", "O -0.665 0.774 -2.488", "H -2.066 4.176 1.601", "H -2.152 -0.271 1.698", "H -1.819 -1.847 -0.284", "H 2.303 -2.099 -0.331", "H 1.785 1.673 1.470", "H -1.005 -2.225 1.801", "H 0.323 -1.802 2.785", "H 2.869 -0.010 -1.982", "H -0.008 -3.417 2.524", "H 0.817 -0.925 -4.033", "H 2.499 0.700 -0.547", "H 0.588 -2.466 1.258", "H -1.513 3.437 -0.773", "H -0.856 1.585 -1.911", "H -0.338 1.065 -3.353"], "saddle 1": ["O -2.297 0.618 -0.975", "Ta -1.354 1.133 0.743", "O -1.273 3.042 0.479", "O -3.129 1.091 1.581", "O 0.243 0.700 -0.231", "Ta 1.408 -0.033 -1.621", "O 1.989 1.342 -2.564", "O -0.540 -0.449 -2.533", "O 1.930 -1.584 -2.705", "F -0.045 -2.794 -0.170", "F -0.774 -3.065 -2.320", "N 2.335 1.148 2.096", "O 2.788 -0.339 -0.230", "O -1.377 -1.084 1.186", "O -0.464 1.188 2.520", "H -0.590 3.473 -0.058", "H -3.949 0.693 1.256", "H -0.720 -1.421 -2.612", "H 1.471 -2.436 -2.645", "H -2.251 -1.477 1.336", "H 2.542 0.576 1.240", "H 2.828 0.758 2.905", "H 3.713 -0.484 -0.480", "H 2.658 2.110 1.945", "H -3.232 0.369 -0.994", "H -0.422 -2.960 -1.263", "H -0.630 0.520 3.201", "H -0.852 -1.736 0.632", "H 1.304 1.158 2.279", "H -1.310 -0.056 -1.998"], "intermediate 1": ["O -2.714 -0.102 0.408", "Ta -1.122 -0.399 1.485", "O -0.628 1.757 1.282", "O -1.776 0.205 3.211", "O 0.040 -0.562 0.022", "Ta 1.709 -0.675 -1.092", "O 1.714 1.222 -1.367", "O 0.653 -0.865 -2.792", "O 3.492 -0.925 -1.845", "F 1.454 -2.659 -0.983", "F -0.335 2.727 -0.979", "N -1.685 0.746 -2.199", "O 2.570 -0.707 0.762", "O -1.399 -2.276 1.857", "O 0.807 -0.481 2.585", "H 0.960 1.867 -1.249", "H -1.469 0.808 3.901", "H 0.405 -1.761 -3.065", "H 4.234 -1.451 -1.517", "H -1.139 -2.976 1.240", "H -2.313 0.967 -2.976", "H -2.215 0.322 -1.417", "H 1.613 -0.546 1.956", "H -0.935 0.094 -2.511", "H -3.570 0.171 0.772", "H -0.515 2.186 0.353", "H 0.998 0.177 3.271", "H -1.128 2.375 1.836", "H -1.225 1.614 -1.827", "H 3.519 -0.849 0.878"], "saddle 2": ["O -0.834 -0.335 -2.670", "Ta 0.588 0.328 -1.556", "O -0.570 2.239 -1.273", "O 1.430 1.367 -2.968", "O -0.380 -0.103 0.056", "Ta -1.504 0.103 1.613", "O -3.004 -0.720 1.103", "O -0.380 -1.258 2.551", "O -1.696 2.032 1.064", "F 1.771 1.426 2.143", "F -1.929 0.778 3.424", "N 1.909 -2.059 1.173", "O 1.962 1.143 -0.223", "O 1.697 -1.285 -1.631", "O -3.102 -1.338 -1.583", "H -0.097 3.071 -1.432", "H 1.527 2.316 -3.125", "H -0.274 -1.254 3.514", "H -1.815 2.747 1.706", "H -1.012 2.305 -0.367", "H 2.713 -1.545 1.548", "H 2.068 -3.063 1.305", "H 2.710 1.639 -0.584", "H 1.040 -1.764 1.689", "H 1.857 1.301 1.117", "H 1.821 -1.849 0.158", "H -3.166 -2.302 -1.649", "H 1.419 -2.032 -2.183", "H -1.668 -0.742 -2.310", "H -3.082 -1.147 -0.611"], "intermediate 2": ["O -0.706 -0.229 -2.884", "Ta 0.561 0.234 -1.720", "O -0.333 2.230 -1.267", "O 1.731 1.316 -2.879", "O -0.365 -0.178 -0.031", "Ta -1.136 0.243 1.651", "O -2.892 -0.315 1.070", "O -0.549 -1.483 2.461", "O -1.427 2.173 1.100", "F 0.706 0.955 2.222", "F -1.808 0.755 3.446", "N 1.698 -2.384 1.005", "O 2.130 0.923 -0.050", "O 1.648 -1.417 -1.663", "O -3.115 -0.888 -1.603", "H 0.221 3.012 -1.412", "H 2.412 1.918 -2.548", "H -0.350 -1.577 3.404", "H -1.112 2.895 1.662", "H -0.765 2.319 -0.354", "H 2.528 -1.986 1.457", "H 1.773 -3.406 1.020", "H 2.650 1.729 -0.187", "H 0.844 -2.084 1.534", "H 1.709 1.006 0.840", "H 1.656 -2.048 0.014", "H -3.042 -0.527 0.112", "H 1.423 -2.144 -2.263", "H -2.281 -0.647 -2.073", "H -3.812 -0.396 -2.062"], "saddle 3": ["O 0.030 0.836 -2.637", "Ta -0.717 1.404 -0.768", "O -2.221 0.135 -1.189", "O -1.642 2.957 -1.476", "O 0.517 -0.088 -0.071", "Ta 1.536 -0.449 1.609", "O 2.958 -1.396 0.653", "O -0.041 0.061 2.738", "O 2.255 1.328 1.489", "F 0.614 -2.265 1.630", "F 2.492 -0.807 3.295", "N -2.026 -1.965 0.687", "O 1.119 -1.313 -2.056", "O 0.925 2.546 -0.485", "O -1.440 1.559 1.019", "H -2.292 -0.244 -2.077", "H -1.309 3.847 -1.662", "H -0.558 -0.606 3.211", "H 0.909 3.499 -0.650", "H 0.903 -0.841 -1.025", "H -2.401 -2.842 0.309", "H -1.039 -2.102 0.978", "H 2.081 -1.325 -2.193", "H -2.580 -1.695 1.507", "H 0.733 -0.480 -2.555", "H -2.096 -1.207 -0.038", "H 3.059 -2.355 0.584", "H 1.886 1.932 0.786", "H -1.055 1.021 1.760", "H -0.599 0.853 -3.374"], "intermediate 3": ["O 1.438 -0.563 2.023", "Ta 0.990 1.113 1.175", "O 0.271 2.525 -0.108", "O -0.522 1.548 2.365", "O -0.435 -0.146 0.092", "Ta -0.338 -2.059 -0.769", "O 0.368 -2.875 0.873", "O 1.405 -1.528 -1.340", "O -2.379 -0.653 2.541", "F -1.321 -1.138 -2.247", "F -2.130 -2.195 0.101", "N -0.148 1.464 -2.620", "O 2.290 0.815 -0.308", "O 2.243 2.205 2.183", "O -0.489 -3.686 -1.787", "H -0.939 -3.876 -2.622", "H -1.082 2.337 2.333", "H 0.766 1.289 -3.053", "H -1.728 0.075 2.460", "H -0.526 3.010 0.151", "H -1.298 0.289 0.030", "H 1.119 -1.456 1.762", "H 2.420 1.463 -1.015", "H -0.683 2.099 -3.220", "H -0.005 1.896 -1.664", "H -0.650 0.563 -2.528", "H 1.856 -0.694 -1.046", "H 2.003 2.653 3.008", "H -2.280 -1.164 1.717", "H -0.216 -3.309 1.514"], "held point 1": ["O 3.708 0.170 -0.501", "Ta 2.135 0.563 0.204", "O 0.029 1.038 1.159", "O 1.802 -1.344 1.282", "O 0.931 -0.380 -1.113", "Ta -1.893 -2.468 0.168", "O -2.998 -3.629 0.883", "O -0.068 -3.060 0.747", "O -1.722 -0.971 1.446", "F -1.430 -3.229 -1.588", "F -3.046 -1.278 -0.926", "N -1.379 0.803 -1.994", "O 1.857 2.382 -0.532", "O 2.768 1.103 2.009", "O -0.732 3.148 -0.464", "H -0.627 0.298 1.257", "H 1.947 -1.363 2.240", "H 0.292 -3.900 0.423", "H -2.052 -1.049 2.354", "H -0.445 1.789 0.739", "H 1.354 -0.975 -1.749", "H -2.171 0.225 -1.674", "H 2.538 2.767 -1.103", "H -1.428 0.916 -3.011", "H -0.479 0.320 -1.721", "H -1.395 1.732 -1.537", "H 1.072 -2.010 1.059", "H 2.116 1.251 2.709", "H -0.937 4.055 -0.194", "H 0.251 3.097 -0.571"], "the products' complex": ["O 2.361 2.000 -2.517", "Ta 0.919 0.774 -2.056", "O 1.794 -0.597 1.838", "O 2.244 -0.340 -0.667", "O 1.599 -0.599 -3.295", "Ta -0.091 -0.918 2.522", "O -0.532 -1.619 0.817", "O -1.774 -1.336 3.447", "O -0.796 0.865 1.884", "F 0.604 -2.574 3.336", "F 0.556 0.109 4.093", "N -2.654 0.606 -0.210", "O -0.563 -0.598 -1.615", "O 0.426 1.636 -0.422", "O -0.296 1.678 -3.292", "H 2.076 -0.428 0.338", "H -0.494 -1.302 -0.132", "H -1.861 -1.808 4.287", "H -0.843 1.596 2.519", "H 2.479 -0.252 2.429", "H 1.633 -1.550 -3.122", "H -2.114 0.785 0.667", "H -0.738 -1.287 -2.272", "H 3.006 1.921 -3.234", "H -2.994 1.491 -0.601", "H -3.452 -0.007 -0.014", "H -1.996 0.142 -0.882", "H 0.079 1.374 0.465", "H -1.225 1.405 -3.338", "H 2.648 -1.166 -0.973"], "saddle 4": ["O 3.321 1.065 -1.190", "Ta 1.774 0.498 -0.113", "O 0.273 -0.044 1.447", "O 2.370 -1.342 0.279", "O 0.623 0.238 -1.453", "Ta -1.150 -2.558 -1.407", "O -1.938 -4.122 -1.523", "O -1.075 -2.116 0.540", "O -2.671 -1.299 -1.618", "F -0.607 -2.164 -3.256", "F 0.772 -3.042 -1.181", "N -1.902 1.322 -1.040", "O 1.279 2.313 0.515", "O 3.211 0.727 1.796", "O -1.747 1.766 1.825", "H -0.414 0.644 1.629", "H 1.885 -2.031 -0.219", "H -1.859 -2.297 1.080", "H -3.392 -1.507 -2.231", "H 1.306 2.590 1.441", "H -2.245 2.089 -1.624", "H -1.506 2.646 2.153", "H 3.656 1.577 1.939", "H -0.903 1.102 -1.259", "H -2.426 0.443 -1.239", "H -1.978 1.570 -0.037", "H 4.148 1.286 -0.737", "H 3.893 0.045 1.908", "H -2.463 1.464 2.405", "H -0.235 -0.865 1.169"]}, "notes_on_the_results": {"doubts": ["For saddle 2: the surface is so flat that the vibrations don't confirm it as a saddle.", "The highest point of the climb is held point 1, and no saddle, so the barrier is only a rough one."]}, "run_times": ["search by a learned potential (OrbMol-v2) plus a model of solvation (30 atoms): 946 s on 32 vCPUs (AMD EPYC).", "convergence of saddles, with the descents to their ends, by B3LYP-D4 in C-PCM water, in PySCF, 10 runs (30 atoms): 786 to 1,874 s each on 16 vCPUs (AMD EPYC, Intel Xeon).", "relaxation of the lowest candidates by B3LYP-D4 in C-PCM water, in PySCF, 13 runs (30 atoms): 95 to 1,690 s each on 16 vCPUs (AMD EPYC, Intel Xeon).", "search by a learned potential (OrbMol-v2) plus a model of solvation, 6 runs (13 to 30 atoms): 181 to 2,794 s each on 16 vCPUs (AMD EPYC).", "vibrations by B3LYP-D4 in C-PCM water, in PySCF, 12 runs (30 atoms): 925 to 1,943 s each on 32 vCPUs (AMD EPYC, Intel Xeon).", "def2-TZVPD single points in PySCF, in four functionals in SMD water, and in ωB97M-V also in C-PCM and a vacuum, 19 runs (30 atoms): 1,219 to 1,674 s each on 8 vCPUs (AMD EPYC, Intel Xeon).", "relaxed scan of a bond by B3LYP-D4 in C-PCM water, in PySCF (30 atoms): 2,910 s on 16 vCPUs (AMD EPYC).", "relaxation of the lowest candidates by B3LYP-D4 in C-PCM water, in PySCF (13 atoms): 449 s on 8 vCPUs (AMD EPYC).", "vibrations by B3LYP-D4 in C-PCM water, in PySCF, 3 runs (13 to 17 atoms): 160 to 232 s each on 16 vCPUs (AMD EPYC).", "relaxation of the lowest candidates by B3LYP-D4 in C-PCM water, in PySCF, 6 runs (2 to 17 atoms): 12 to 290 s each on 4 vCPUs (AMD EPYC).", "def2-TZVPD single points in PySCF, in four functionals in SMD water, and in ωB97M-V also in C-PCM and a vacuum, 6 runs (2 to 17 atoms): 11 to 359 s each on 4 vCPUs (AMD EPYC).", "search by a learned potential (OrbMol-v2) plus a model of solvation, 3 runs (2 to 8 atoms): 11 to 170 s each on 4 vCPUs (AMD EPYC).", "vibrations by B3LYP-D4 in C-PCM water, in PySCF, 3 runs (2 to 8 atoms): 7 to 147 s each on 4 vCPUs (AMD EPYC, Intel Xeon)."]}